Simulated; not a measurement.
{"material": "amorphous Hf₀.₈Sr₀.₂O₁.₈ on GaN", "family": "amorphous insulators on GaN and silicon carbide", "design": {"channel": "GaN", "host": "Hf", "guest": "Sr", "share": 0.2, "nitrogen": 0}, "what": "one cell of amorphous Hf₀.₈Sr₀.₂O₁.₈", "formula": "Hf28Sr7O63", "method": "Quenched from the melt with the learned potential PET-MAD, which also gave the vibrations, and relaxed with its cell in r²SCAN (our DFT code). The gap with vibrations is from one snapshot, so its difference from the gap at rest is noisy. A gap is at Γ. It passes over one filled level for every 20 anions, and up to as many empty ones that are spread over fewer than ten atoms. The optical permittivity is from r²SCAN in VASP.", "check_against_measurements": {"summary": "Barriers for holes were compared with 18 photoemission values from three groups, mostly of simple oxides on GaN. A change of insulator within one group's values was 0.63 eV off, against 1.03 eV for predicting no change, but among the metal oxides alone it was hardly better than predicting no change. Barriers for electrons failed the same check (1.6 eV off, no better than no change), and oxynitrides, the interface's own dipole and the other properties are unchecked.", "properties": {"barrier for holes": {"bar": "missed, with an error in a change of 0.63 eV, where 0.5 was allowed and predicting no change gives 1.03", "least_change_taken_as_resolved": "0.65 eV"}}, "failed": {"barrier for electrons": "an error in a change of 1.63 eV, against a bar of 0.50 and 1.60 for predicting no change"}}, "known_limit": "Against 12 measured cases on GaN and SiC, ten of this method's conduction edges were within about 0.8 eV, as often high as low. MgO's was about 3 eV too low, and that of an oxide of Al and Ti 1.5 eV too high. So a change in the barrier for electrons between insulators was no better than predicting none.", "caveats": ["By our own rule, a cell is partly crystallised if its cations' strongest Bragg peak is over half a perfect crystal's. Glassy ones have 0.15 to 0.4 of it, and some lie between.", "The hybrid's gaps of these glasses can miss those of real films by about 2 eV either way. Silica's is 9.9 eV against a measured 8.9 (Afanas'ev and Stesmans, 2000), and MgO's barriers on GaN are 2.3 eV for holes and 0.1 for electrons, against a measured 1.2 and 2.8 (Supardan and colleagues, 2019)."], "quench_ps": 14.1, "partly_crystallised": false, "density_g_cm3": 7.608, "optical_permittivity_zz": 3.635, "gap_ev": {"r2scan": 4.342, "hse06": 5.322, "dielectric_dependent_pbe0": 6.301, "dielectric_dependent_pbe0_with_vibrations": 6.239}, "cations": {"Hf": {"anions_around": 6.214, "median_bond_angstrom": 2.103}, "Sr": {"anions_around": 6.429, "median_bond_angstrom": 2.561}}, "largest_force_left_ev_angstrom": 0.048, "structure_from_learned_potential": {"lattice_angstrom": [[11.293, 0.0, 0.0], [0.0, 11.293, 0.0], [0.0, 0.0, 11.293]], "sites_fractional": [["O", 0.6702, 0.7562, 0.2595], ["Hf", 0.0087, 0.9609, 0.3117], ["Hf", 0.0658, 0.6134, 0.0479], ["O", 0.8393, 0.505, 0.5524], ["Hf", 0.448, 0.6815, 0.5434], ["Hf", 0.9698, 0.7765, 0.8094], ["O", 0.5105, 0.9194, 0.3087], ["O", 0.5199, 0.0264, 0.0505], ["Sr", 0.4511, 0.0532, 0.6002], ["O", 0.6169, 0.2512, 0.2479], ["O", 0.3357, 0.8116, 0.5611], ["O", 0.4865, 0.2217, 0.4428], ["O", 0.1048, 0.8546, 0.4311], ["O", 0.962, 0.4565, 0.0136], ["Sr", 0.9535, 0.6898, 0.4866], ["Hf", 0.6918, 0.547, 0.6413], ["O", 0.206, 0.2183, 0.6935], ["O", 0.8044, 0.8926, 0.5466], ["O", 0.5836, 0.5386, 0.481], ["Hf", 0.8951, 0.0243, 0.6313], ["O", 0.385, 0.1142, 0.2573], ["Hf", 0.7009, 0.8903, 0.3935], ["O", 0.6309, 0.0367, 0.4695], ["O", 0.0503, 0.0797, 0.9722], ["O", 0.251, 0.036, 0.4956], ["O", 0.9616, 0.6225, 0.1927], ["O", 0.2686, 0.984, 0.9942], ["O", 0.7785, 0.2762, 0.4294], ["O", 0.1375, 0.3393, 0.9024], ["Hf", 0.3074, 0.358, 0.9687], ["O", 0.937, 0.1204, 0.2345], ["Hf", 0.9426, 0.2437, 0.357], ["O", 0.4184, 0.6746, 0.3699], ["Hf", 0.5537, 0.3877, 0.1365], ["O", 0.3696, 0.5453, 0.6343], ["O", 0.7116, 0.3669, 0.0496], ["O", 0.7004, 0.0045, 0.2422], ["Hf", 0.3215, 0.2687, 0.325], ["Hf", 0.3587, 0.6383, 0.0549], ["O", 0.6785, 0.4684, 0.2753], ["O", 0.443, 0.4841, 0.9778], ["Hf", 0.1822, 0.8935, 0.5982], ["Hf", 0.1775, 0.0764, 0.8344], ["O", 0.0701, 0.0412, 0.6687], ["Hf", 0.6115, 0.3538, 0.4178], ["Sr", 0.0635, 0.258, 0.1], ["O", 0.8472, 0.9094, 0.7665], ["Hf", 0.1041, 0.9081, 0.0436], ["O", 0.1356, 0.2227, 0.3454], ["O", 0.9975, 0.2868, 0.5313], ["Hf", 0.8288, 0.4725, 0.1367], ["Sr", 0.669, 0.2984, 0.8466], ["O", 0.3694, 0.386, 0.7944], ["O", 0.3733, 0.679, 0.8839], ["O", 0.1942, 0.74, 0.0834], ["O", 0.7995, 0.6831, 0.7119], ["Hf", 0.5728, 0.6161, 0.3068], ["Hf", 0.0167, 0.4423, 0.8295], ["O", 0.5563, 0.6802, 0.6973], ["Sr", 0.8187, 0.0572, 0.0684], ["O", 0.1546, 0.969, 0.2106], ["O", 0.9356, 0.3726, 0.2437], ["Sr", 0.3041, 0.8648, 0.319], ["O", 0.9629, 0.7604, 0.998], ["Hf", 0.6912, 0.827, 0.6764], ["O", 0.2723, 0.2745, 0.1374], ["Hf", 0.8397, 0.7621, 0.1492], ["Hf", 0.4576, 0.5466, 0.8018], ["O", 0.287, 0.9742, 0.7348], ["Hf", 0.2582, 0.3907, 0.6541], ["Hf", 0.3686, 0.1161, 0.0706], ["Hf", 0.1414, 0.1696, 0.53], ["O", 0.9504, 0.9131, 0.1438], ["O", 0.4381, 0.7932, 0.0946], ["O", 0.3044, 0.1817, 0.9122], ["O", 0.0976, 0.8886, 0.8581], ["Hf", 0.8398, 0.3273, 0.6007], ["O", 0.4958, 0.5696, 0.1599], ["O", 0.6139, 0.7754, 0.5072], ["Hf", 0.5599, 0.0996, 0.3197], ["O", 0.2222, 0.5111, 0.0512], ["O", 0.2696, 0.3132, 0.4959], ["O", 0.6232, 0.4902, 0.7967], ["O", 0.8099, 0.1633, 0.6805], ["Hf", 0.5792, 0.8851, 0.1412], ["O", 0.5769, 0.9393, 0.7363], ["O", 0.0471, 0.6132, 0.8604], ["O", 0.1073, 0.4638, 0.6783], ["O", 0.0535, 0.7779, 0.6523], ["O", 0.8702, 0.8316, 0.3318], ["O", 0.4448, 0.3943, 0.2972], ["O", 0.8615, 0.3812, 0.7735], ["Sr", 0.4244, 0.8836, 0.8753], ["O", 0.4735, 0.2675, 0.0314], ["O", 0.9728, 0.0695, 0.4618], ["O", 0.7269, 0.8632, 0.0476], ["O", 0.7552, 0.6193, 0.088], ["O", 0.657, 0.3614, 0.6045]]}, "structure_after_r2scan": {"lattice_angstrom": [[10.949, -0.164, -0.027], [-0.164, 11.862, 0.19], [-0.027, 0.19, 11.129]], "sites_fractional": [["O", 0.6604, 0.7723, 0.2734], ["Hf", 0.0119, 0.964, 0.3076], ["Hf", 0.0595, 0.6196, 0.0469], ["O", 0.8561, 0.5002, 0.5548], ["Hf", 0.455, 0.6876, 0.5389], ["Hf", 0.9725, 0.7756, 0.8082], ["O", 0.5037, 0.9318, 0.3119], ["O", 0.526, 0.0239, 0.0418], ["Sr", 0.469, 0.0141, 0.5793], ["O", 0.613, 0.25, 0.2355], ["O", 0.3347, 0.8117, 0.558], ["O", 0.4867, 0.1969, 0.4383], ["O", 0.1092, 0.8621, 0.4273], ["O", 0.9353, 0.4877, 0.0068], ["Sr", 0.9596, 0.6934, 0.4919], ["Hf", 0.7067, 0.5466, 0.6404], ["O", 0.1936, 0.2218, 0.7022], ["O", 0.8089, 0.8869, 0.5523], ["O", 0.6169, 0.5911, 0.4854], ["Hf", 0.8856, 0.0258, 0.6316], ["O", 0.3898, 0.1177, 0.2399], ["Hf", 0.7037, 0.896, 0.3983], ["O", 0.6608, 0.047, 0.4581], ["O", 0.042, 0.0661, 0.9617], ["O", 0.2511, 0.0449, 0.4944], ["O", 0.9571, 0.6204, 0.1994], ["O", 0.2764, 0.9929, 0.9865], ["O", 0.7776, 0.2686, 0.4276], ["O", 0.1144, 0.3577, 0.9183], ["Hf", 0.2922, 0.3676, 0.9711], ["O", 0.9355, 0.111, 0.2258], ["Hf", 0.9381, 0.23, 0.3491], ["O", 0.431, 0.6759, 0.3655], ["Hf", 0.537, 0.3865, 0.138], ["O", 0.3713, 0.545, 0.6276], ["O", 0.6966, 0.3977, 0.0528], ["O", 0.7055, 0.0007, 0.2313], ["Hf", 0.3254, 0.2542, 0.3297], ["Hf", 0.3605, 0.6333, 0.058], ["O", 0.6755, 0.455, 0.2908], ["O", 0.4387, 0.4837, 0.9801], ["Hf", 0.1869, 0.9003, 0.5945], ["Hf", 0.1773, 0.0754, 0.831], ["O", 0.0662, 0.0389, 0.6694], ["Hf", 0.6068, 0.3348, 0.4155], ["Sr", 0.0784, 0.2241, 0.1009], ["O", 0.85, 0.907, 0.773], ["Hf", 0.1144, 0.9041, 0.0426], ["O", 0.1364, 0.2136, 0.3384], ["O", 0.999, 0.2822, 0.5199], ["Hf", 0.8259, 0.4746, 0.1526], ["Sr", 0.6574, 0.3069, 0.86], ["O", 0.3586, 0.3911, 0.7969], ["O", 0.3835, 0.6763, 0.8859], ["O", 0.1929, 0.7444, 0.087], ["O", 0.815, 0.6827, 0.7077], ["Hf", 0.5917, 0.612, 0.2969], ["Hf", 0.0046, 0.4579, 0.8309], ["O", 0.5643, 0.6776, 0.7015], ["Sr", 0.8257, 0.0312, 0.0359], ["O", 0.1628, 0.9751, 0.2055], ["O", 0.9323, 0.3527, 0.2263], ["Sr", 0.3029, 0.8441, 0.307], ["O", 0.9478, 0.7526, 0.9979], ["Hf", 0.6905, 0.82, 0.6864], ["O", 0.2945, 0.2999, 0.1461], ["Hf", 0.8363, 0.7602, 0.161], ["Hf", 0.4555, 0.5479, 0.7985], ["O", 0.2939, 0.9833, 0.7309], ["Hf", 0.2533, 0.3888, 0.6505], ["Hf", 0.3841, 0.1245, 0.0596], ["Hf", 0.1403, 0.1675, 0.535], ["O", 0.9564, 0.9044, 0.1412], ["O", 0.4371, 0.7857, 0.103], ["O", 0.267, 0.1962, 0.935], ["O", 0.1068, 0.8834, 0.8603], ["Hf", 0.8428, 0.3267, 0.5964], ["O", 0.4799, 0.5547, 0.1719], ["O", 0.5894, 0.8202, 0.5252], ["Hf", 0.5717, 0.0979, 0.3068], ["O", 0.2144, 0.5214, 0.0519], ["O", 0.271, 0.3055, 0.4986], ["O", 0.6193, 0.4863, 0.7908], ["O", 0.8135, 0.1657, 0.6784], ["Hf", 0.5759, 0.8868, 0.1447], ["O", 0.586, 0.9307, 0.7496], ["O", 0.0532, 0.6217, 0.8557], ["O", 0.1022, 0.4605, 0.6779], ["O", 0.061, 0.7835, 0.6516], ["O", 0.8734, 0.8323, 0.3344], ["O", 0.4493, 0.3843, 0.3194], ["O", 0.8523, 0.3821, 0.7713], ["Sr", 0.4166, 0.8776, 0.877], ["O", 0.4829, 0.2683, 0.0098], ["O", 0.9682, 0.0674, 0.46], ["O", 0.7214, 0.8477, 0.0497], ["O", 0.7269, 0.6183, 0.1519], ["O", 0.6545, 0.3719, 0.5896]]}, "run_times": ["r²SCAN and HSE06 on the channel's crystal in our DFT code (4 atoms): 11 s on 16 vCPUs (Intel Xeon).", "melt, quench and vibrations of the glass with PET-MAD, 6 runs (98 atoms): 1,876 to 2,606 s each on 4 vCPUs (AMD EPYC).", "r²SCAN relaxation of the glass in our DFT code, 6 runs (98 atoms): 123 to 429 s each on 16 vCPUs (AMD EPYC, Intel Xeon).", "levels of the glass in our DFT code, once with HSE06 and twice with dielectric-dependent PBE0, 6 runs (98 atoms): 647 to 1,351 s each on 16 vCPUs (AMD EPYC, Intel Xeon).", "melt and quench of the insulator on the channel with PET-MAD, 10 runs (275 atoms): 570 to 1,622 s each on 16 vCPUs (AMD EPYC, Intel Xeon).", "r²SCAN relaxation of the stack in our DFT code, 10 runs (365 atoms): 509 to 1,015 s each on 16 vCPUs (AMD EPYC, Intel Xeon)."]}